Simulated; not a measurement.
{"formula": "K4AuBr3", "space_group": "Cmmm", "property": "Mössbauer parameters", "of": {"nucleus": "197Au"}, "method": {"name": "r²SCAN+rVV10", "program": "dft", "known_error": "Those of linear gold(I) were 11 to 38% too small, and those of square-planar gold(III) up to 1.9 mm/s off, most of all where the measured one is near zero."}, "notes": ["Spin–orbit coupling is left out, which can move the gradients at and beside Au. In our tests it moved some heavy elements' by next to nothing, and Bi's in Bi₂Se₃ by over half.", "The line was fitted to shifts from −1.47 to +2.45 mm/s, so one outside that range may be further off.", "The remaining notes are on the crystal's structure and ground state.", "In our tests on compounds of Rh, Ir, Pd, Pt or Au with oxygen or a halogen, the gap in r²SCAN+rVV10 was typically 30 to 50% narrower than HSE06's, which may itself be too wide.", "With spin–orbit coupling a gap in r²SCAN+rVV10 is usually too narrow, so it needn't be nearer the real one than the gap without."], "values": {"sites": {"Au": {"isomer_shift_mm_per_s": null, "quadrupole_splitting_mm_per_s": -0.07, "Vzz_1e21_V_per_m2": -0.56, "asymmetry": 0.79, "Vzz_axis": "along c"}}}, "structure": {"cell": {"a": 9.296, "b": 13.107, "c": 4.617}, "sites": [["K", "4g", 0.2471, 0, 0], ["K", "4j", 0, 0.2488, 0.5], ["Au", "2c", 0.5, 0, 0.5], ["Br", "2d", 0, 0, 0.5], ["Br", "4e", 0.25, 0.25, 0]], "relaxed_in": "r²SCAN+rVV10", "starting_structure": "a calculated one from the Alexandria database"}, "ground_state": {"method": "r²SCAN+rVV10", "program": "dft", "energy_above_hull_meV_per_atom": 37, "magnetic_order": "none"}, "notes_on_the_results": {"notes": ["The parameters are for atoms at rest. Velocities are for the γ ray of 77.3 keV. The splitting has the sign of eQVzz, for the ground level's tabulated quadrupole moment Q of +547 mb (Stone, IAEA, INDC(NDS)-0833, 2021).", "At Au the isomer shift comes out as +8.76 mm/s.", "By Löwdin's projections in the DFT code, Au's d orbitals hold 9.96 electrons, and dxy + dx²−y² − (dxz + dyz)/2 − dz² is 0.00, with z along the axis of Vzz. These counts move charge from anions to cations, so they compare only between sites with like neighbours, and to about 0.03 electron. A positive imbalance makes Vzz more positive, but uneven p orbitals, which aren't counted, often outweigh it.", "The isomer shift is against a source in Pt, from the density at the nucleus by a straight line that is fitted to the measured shifts of 12 sites. It misses those by nearly a fifth of their range, so the shift isn't given as a value."]}, "run_times": {"this_property": ["r²SCAN+rVV10 single point with electric field gradients (8 atoms, 128 k-points): 10 s on 4 vCPUs (Intel Xeon).", "r²SCAN+rVV10 single point (8 atoms, 128 k-points): 22 s on 4 vCPUs (Intel Xeon).", "Together these used 2.1 vCPU-minutes."]}}